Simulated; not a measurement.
{"formula": "Nb2TeSe3", "space_group": "P3m1", "property": "magnetic moments under pressure", "method": {"name": "r²SCAN+rVV10, from cells of slightly less and more volume with the shape and atoms relaxed, at 0 K", "program": "dft", "known_error": "In our tests of r²SCAN on three strongly magnetic metals, the net moment's fall with pressure was within 12% of the measured one in two of them, but three times too small in YFe₂, and in 29 crystals whose d ln m/d ln V was 1 or more, another meta-GGA found no magnetic order in half, and typically differed by a factor of two in the rest."}, "notes": ["Its molecules, chains or layers are only weakly bound to one another, so the modulus, and any slope per GPa, is rough.", "The values leave out spin–orbit coupling.", "The remaining notes are on the crystal's structure and ground state.", "r²SCAN+rVV10 can give a metal moments that are too large, or that the real one lacks, and can choose the wrong order."], "caution": "The crystal's structure or ground state is in some doubt; see the notes after the results.", "structure": {"cell": {"a": 3.53, "c": 13.151}, "sites": [["Nb", "1a", 0, 0, 0], ["Nb", "1a", 0, 0, 0.4751], ["Te", "1b", "1/3", "2/3", 0.6217], ["Se", "1b", "1/3", "2/3", 0.3538], ["Se", "1c", "2/3", "1/3", 0.1253], ["Se", "1c", "2/3", "1/3", 0.8745]], "relaxed_in": "r²SCAN+rVV10", "starting_structure": "a calculated one from the Open Quantum Materials Database"}, "values": {"log_moment_slope_with_log_volume": 0.89, "hydrostatic_bulk_modulus_GPa": 32.8}, "ground_state": {"method": "r²SCAN+rVV10", "program": "dft", "energy_above_hull_meV_per_atom": 21, "magnetic_order": "ferromagnetic", "kind_of_order_is_decided_in_this_method": false}, "notes_on_the_results": {"notes": ["With 2% less and more volume (steps of 0.02 in ln V), and the shape and atoms relaxed, in the same magnetic order, the pressure changes by +0.73 and −0.58 GPa, which is a bulk modulus of 32.8 GPa. Each 1% of volume changes a by 0.13% and c by 0.75%.", "The integral of the spin density's size, which is 0.32 μB per atom, changes by −1.91% when squeezed and by +1.65% when stretched, so d ln m/d ln V is 0.89. The net moment changes by −0.024 and +0.019 μB per formula unit.", "The remaining notes are on the crystal's structure and ground state.", "The magnetic order is undecided, since the lowest states are too close to rank with confidence."]}, "run_times": {"this_property": ["r²SCAN+rVV10 relaxation in a fixed cell, 5 runs (6 atoms, 784 k-points, spin-polarised): from 27 s (1 step) to 2.0 min (6 steps) on 16 vCPUs (Intel Xeon), summing to 4.6 min."]}}